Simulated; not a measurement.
{"formula": "HfZr2NbO", "space_group": "P4/mmm", "property": "relaxed structure and formation energy", "method": {"name": "r²SCAN", "program": "dft", "known_error": "On compounds other than oxides and halides in our tests, it missed measured formation enthalpies by 0.06 eV per atom and volumes by 1.6% on average. Its competing phases and elements may have used any of our builds. Put on one zero, their energies agreed within 0.13 meV per atom in nine of ten, but about one magnetic run in fifty ended in another state."}, "notes": ["A learned potential took the relaxation's first steps, and DFT finished it. No distortion of lower symmetry was looked for, except any that an order of spins or orbitals brings, so the crystal may be unstable against one.", "The values with spin–orbit coupling rest on a further run, with no atom moved. All the others leave it out.", "The hull is built from a list of measured and predicted phases of these elements, in the same method. Most of those were relaxed by a learned potential and then loosely by DFT, which in a few left the potential's cell as it was.", "In our tests the cohesive energies of 22 transition metals missed by 0.4 eV per atom on average, and a compound carries its elements' errors in proportion.", "The states at the Fermi level are averaged over about 0.1 eV.", "The formation energy is relative to hcp Hf, ω-Zr (lower in r²SCAN than its usual form), bcc Nb and O₂ molecules.", "Our list of phases has no other structure of this formula, so none was compared."], "structure": {"cell": {"a": 4.519, "c": 4.38}, "sites": [["Hf", "1a", 0, 0, 0], ["Zr", "2e", 0, 0.5, 0.5], ["Nb", "1c", 0.5, 0.5, 0], ["O", "1b", 0, 0, 0.5]], "relaxed_in": "r²SCAN", "before_relaxation": {"source": "a calculated one from the Alexandria database", "space_group": "P4/mmm", "cell": {"a": 4.563, "c": 4.345}, "sites": [["Hf", "1a", 0, 0, 0], ["Zr", "2e", 0, 0.5, 0.5], ["Nb", "1c", 0.5, 0.5, 0], ["O", "1b", 0, 0, 0.5]]}}, "values": {"formation_energy_eV_per_atom": -1.11, "energy_above_hull_meV_per_atom": 93, "cohesive_energy_eV_per_atom": 6.51, "band_gap_eV": 0.0, "states_at_fermi_level_per_eV_per_atom": 0.55, "unenhanced_sommerfeld_coefficient_mJ_per_K2_per_mol_of_atoms": 1.3, "density_g_per_cm3": 8.72, "volume_Å3_per_atom": 17.88, "magnetic_order": "none", "formation_energy_with_spin_orbit_eV_per_atom": -1.11, "band_gap_with_spin_orbit_eV": 0.0, "states_at_fermi_level_with_spin_orbit_per_eV_per_atom": 0.55, "dimensions_of_bonding": 3, "is_polar": false, "nearest_neighbours_Å": {"Hf–O": 2.19, "Zr–O": 2.26, "Zr–Nb": 3.15}, "neighbours": {"Hf": "2 O at 2.19 Å (180° apart), 8 Zr at 3.15 Å and 4 Nb at 3.20 Å", "Zr": "2 O at 2.26 Å (180° apart), 4 Hf at 3.15 Å, 4 Nb at 3.15 Å and 4 Zr at 3.20 Å", "Nb": "8 Zr at 3.15 Å and 4 Hf at 3.20 Å [cuboctahedron]", "O": "2 Hf at 2.19 Å and 4 Zr at 2.26 Å [OHf₂Zr₄ octahedron]"}, "lowest_mixture_of_other_formulas": [{"formula": "Zr9Nb4O3", "space_group": "P6_3/mmc", "share_of_atoms": 0.356, "formation_energy_eV_per_atom": -1.142, "structure_is_by_analogy": true}, {"formula": "Zr2O", "space_group": "P-31m", "share_of_atoms": 0.3, "formation_energy_eV_per_atom": -1.985, "structure_is_from": "OQMD"}, {"formula": "Hf6O", "space_group": "P-31c", "share_of_atoms": 0.233, "formation_energy_eV_per_atom": -0.865, "structure_is_by_analogy": true}, {"formula": "Nb", "share_of_atoms": 0.111}], "energy_above_that_mixture_meV_per_atom": 93}, "notes_on_the_results": {"notes": ["No lower state came from starting with parallel or opposed spins. The first, coarse run had moments, which died in the relaxation."]}, "run_times": {"relaxation_and_ground_state": ["The learned potential PET-MAD, first guess at the structure, which DFT may not use (5 atoms): 12 s on 4 vCPUs (Intel Xeon).", "r²SCAN single point, 13 runs: from 5 s (5 atoms, 392 k-points, light settings) to 20 s (10 atoms, 192 k-points, spin-polarised, light settings) on 4 vCPUs (Intel Xeon), summing to 2.3 min.", "r²SCAN relaxation, 3 runs (5 atoms): from 16 s (972 k-points, 4 steps) to 23 s (384 k-points, spin-polarised, 6 steps) on 4 vCPUs (Intel Xeon), summing to 58 s.", "r²SCAN single point with band energies (5 atoms, 490 k-points, bands at 224 k-points): 11 s on 4 vCPUs (Intel Xeon).", "r²SCAN single point with density of states (5 atoms, 250 k-points, 2,000-point k-mesh for the density of states): 9 s on 4 vCPUs (Intel Xeon).", "r²SCAN+SOC single point with density of states (5 atoms, 250 k-points, 2,000-point k-mesh for the density of states): 10 s on 16 vCPUs (Intel Xeon).", "Together these used 18 vCPU-minutes."]}}